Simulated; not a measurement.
{"material": "Pb(001) on RhSi(110) (FeSi structure)", "family": "metal films on silicides and a germanide", "design": {"metal": "Pb(001)", "substrate": "RhSi(110)"}, "interface": "Pb(001) on RhSi(110) (FeSi structure)", "metal_structure": "fcc", "model": "A clean film on a clean face, at 0 K. It is strained to a common cell with at least six of its atoms to a layer, and never to a smaller one or a multiple of that, even where the two lattices match, so it usually meets the face at many different sites. The work of adhesion is the work to part them, or twice the metal's surface energy if that is less. The contact angle follows from it by the Young–Dupré equation.", "method": "r²SCAN+rVV10 with PAW at 450 eV, in the DFT code. The learned potential PET-MAD searched for the face's reconstruction and the film's placing, and DFT relaxed the lowest that it found, with the ceramic's lower half held and the film's outer layers rigid. There is no dipole correction. Each material's crystal and surface energy, and an insulator's band edges, were calculated once beforehand, and aren't among this design's timed runs.", "check_against_measurements": {"summary": "No measurement of wetting was found for these crystals, so the values are unchecked. On insulating oxides and halides, the same method's changes were 0.73 J/m² off, against 0.84 for predicting none.", "properties": {}}, "known_limit": "The work to part is the strained film's, while the metal's surface energy is the unstrained one. The contact angle, the cap on the work of adhesion and any interface energy therefore mix the two, and may be biased where the strain changes the film's area by over 5%, as it does in this cell. The size of that bias wasn't calculated.", "work_of_adhesion_J_per_m2": 0.93, "work_to_part_J_per_m2": 1.24, "work_to_part_before_sides_relax_J_per_m2": 1.54, "work_to_part_by_PET_MAD_J_per_m2": 0.94, "contact_angle_degrees": 0, "metal_surface_energy_J_per_m2": 0.47, "ceramic_surface_energy_mean_of_both_faces_J_per_m2": 1.93, "first_layer_above_highest_ceramic_atom_angstrom": 2.04, "first_layer_to_nearest_ceramic_atom": {"Pb–Si": {"least_angstrom": 2.78, "mean_angstrom": 2.91}, "Pb–Rh": {"least_angstrom": 2.82, "mean_angstrom": 3.17}}, "in_the_top_angstrom_of_a_cell_of_the_bare_face": "2 Si and 1 Rh", "area_angstrom2": 92.6, "film_principal_strains": [0.0004, -0.0568], "angle_as_laid_between_film_shortest_in_plane_bond_and_face_shortest_repeat_degrees": 46.7, "k_mesh": [5, 2, 1], "crystals": ["RhSi is indexed in P213, with a = 4.672 Å, as DFT relaxed it. It started from the Materials Project's entry mp-1483, which PET-MAD relaxed first."], "structure_relaxed_by_PET_MAD": {"cell_angstrom": [[0.0, 4.672, 0.0], [-19.824, 0.0, 0.0], [0.0, 0.0, 30.338]], "elements": ["Si", "Si", "Si", "Si", "Si", "Si", "Rh", "Rh", "Rh", "Rh", "Rh", "Rh", "Rh", "Rh", "Rh", "Si", "Si", "Si", "Rh", "Rh", "Rh", "Si", "Si", "Si", "Si", "Si", "Si", "Si", "Si", "Si", "Rh", "Rh", "Rh", "Rh", "Rh", "Rh", "Rh", "Rh", "Rh", "Si", "Si", "Si", "Rh", "Rh", "Rh", "Si", "Si", "Si", "Si", "Si", "Si", "Si", "Si", "Si", "Rh", "Rh", "Rh", "Rh", "Rh", "Rh", "Rh", "Rh", "Rh", "Si", "Si", "Si", "Rh", "Rh", "Rh", "Si", "Si", "Si", "Pb", "Pb", "Pb", "Pb", "Pb", "Pb", "Pb", "Pb", "Pb", "Pb", "Pb", "Pb", "Pb", "Pb", "Pb", "Pb", "Pb", "Pb", "Pb", "Pb", "Pb", "Pb", "Pb", "Pb", "Pb", "Pb", "Pb", "Pb", "Pb", "Pb", "Pb", "Pb"], "positions_angstrom": [[-1.767, 3.009, 5.5], [-8.374, 3.009, 5.5], [-14.982, 3.009, 5.5], [-4.385, 3.988, 6.058], [-10.993, 3.988, 6.058], [-17.601, 3.988, 6.058], [-2.353, 0.662, 6.05], [-8.96, 0.662, 6.05], [-15.568, 0.662, 6.05], [-4.891, 1.703, 6.742], [-11.499, 1.703, 6.742], [-18.107, 1.703, 6.742], [-0.014, 3.955, 6.918], [-6.622, 3.955, 6.918], [-13.23, 3.955, 6.918], [-0.556, 1.567, 7.457], [-7.163, 1.567, 7.457], [-13.771, 1.567, 7.457], [-2.608, 3.029, 7.741], [-9.216, 3.029, 7.741], [-15.824, 3.029, 7.741], [-3.304, 0.719, 8.247], [-9.912, 0.719, 8.247], [-16.52, 0.719, 8.247], [-4.988, 3.056, 8.676], [-11.595, 3.056, 8.676], [-18.203, 3.056, 8.676], [-1.038, 3.922, 9.295], [-7.646, 3.922, 9.295], [-14.253, 3.922, 9.295], [-5.649, 0.64, 9.315], [-12.257, 0.64, 9.315], [-18.864, 0.64, 9.315], [-1.652, 1.622, 9.936], [-8.26, 1.622, 9.936], [-14.868, 1.622, 9.936], [-3.318, 3.956, 10.319], [-9.927, 3.95, 10.328], [-16.537, 3.955, 10.326], [-3.915, 1.584, 10.928], [-10.528, 1.581, 10.931], [-17.142, 1.582, 10.931], [-5.918, 2.97, 10.975], [-12.542, 2.978, 10.944], [-19.149, 2.99, 10.939], [-19.81, 0.723, 11.557], [-6.593, 0.713, 11.563], [-13.206, 0.721, 11.544], [-1.665, 3.082, 11.988], [-8.289, 3.061, 12.002], [-14.916, 3.067, 11.989], [-4.408, 3.914, 12.789], [-11.014, 3.89, 12.717], [-17.627, 3.915, 12.748], [-2.361, 0.714, 12.537], [-8.979, 0.702, 12.562], [-15.572, 0.71, 12.559], [-4.974, 1.632, 13.401], [-11.583, 1.624, 13.336], [-18.196, 1.635, 13.302], [-0.064, 4.035, 13.528], [-6.682, 4.023, 13.55], [-13.277, 4.018, 13.522], [-0.584, 1.655, 14.192], [-7.234, 1.637, 14.15], [-13.838, 1.65, 14.129], [-2.614, 2.997, 14.268], [-9.251, 2.971, 14.311], [-15.871, 3.007, 14.284], [-3.187, 0.679, 14.733], [-9.929, 0.628, 14.747], [-16.551, 0.707, 14.727], [-2.483, 3.863, 17.07], [-0.027, 6.129, 17.063], [-7.593, 4.097, 16.456], [-5.117, 6.458, 16.509], [-12.321, 4.136, 16.177], [-9.99, 6.526, 17.266], [-17.356, 3.785, 16.89], [-14.802, 6.344, 16.977], [-2.574, 6.229, 19.624], [-0.046, 3.841, 19.645], [-7.426, 6.337, 19.509], [-5.029, 3.994, 19.324], [-12.436, 6.271, 19.6], [-9.921, 4.046, 19.744], [-17.361, 6.167, 19.582], [-14.901, 3.901, 19.459], [-2.542, 3.92, 22.361], [-0.064, 6.257, 22.361], [-7.498, 3.92, 22.361], [-5.02, 6.257, 22.361], [-12.454, 3.92, 22.361], [-9.976, 6.257, 22.361], [-17.41, 3.92, 22.361], [-14.932, 6.257, 22.361], [-2.542, 6.257, 24.838], [-0.064, 3.92, 24.838], [-7.498, 6.257, 24.838], [-5.02, 3.92, 24.838], [-12.454, 6.257, 24.838], [-9.976, 3.92, 24.838], [-17.41, 6.257, 24.838], [-14.932, 3.92, 24.838]]}, "structure_relaxed_by_DFT": {"cell_angstrom": [[0.0, 4.672, 0.0], [-19.824, 0.0, 0.0], [0.0, 0.0, 30.338]], "elements": ["Si", "Si", "Si", "Si", "Si", "Si", "Rh", "Rh", "Rh", "Rh", "Rh", "Rh", "Rh", "Rh", "Rh", "Si", "Si", "Si", "Rh", "Rh", "Rh", "Si", "Si", "Si", "Si", "Si", "Si", "Si", "Si", "Si", "Rh", "Rh", "Rh", "Rh", "Rh", "Rh", "Rh", "Rh", "Rh", "Si", "Si", "Si", "Rh", "Rh", "Rh", "Si", "Si", "Si", "Si", "Si", "Si", "Si", "Si", "Si", "Rh", "Rh", "Rh", "Rh", "Rh", "Rh", "Rh", "Rh", "Rh", "Si", "Si", "Si", "Rh", "Rh", "Rh", "Si", "Si", "Si", "Pb", "Pb", "Pb", "Pb", "Pb", "Pb", "Pb", "Pb", "Pb", "Pb", "Pb", "Pb", "Pb", "Pb", "Pb", "Pb", "Pb", "Pb", "Pb", "Pb", "Pb", "Pb", "Pb", "Pb", "Pb", "Pb", "Pb", "Pb", "Pb", "Pb", "Pb", "Pb"], "positions_angstrom": [[-1.767, 3.009, 5.5], [-8.374, 3.009, 5.5], [-14.982, 3.009, 5.5], [-4.385, 3.988, 6.058], [-10.993, 3.988, 6.058], [-17.601, 3.988, 6.058], [-2.353, 0.662, 6.05], [-8.96, 0.662, 6.05], [-15.568, 0.662, 6.05], [-4.891, 1.703, 6.742], [-11.499, 1.703, 6.742], [-18.107, 1.703, 6.742], [-0.014, 3.955, 6.918], [-6.622, 3.955, 6.918], [-13.23, 3.955, 6.918], [-0.556, 1.567, 7.457], [-7.163, 1.567, 7.457], [-13.771, 1.567, 7.457], [-2.608, 3.029, 7.741], [-9.216, 3.029, 7.741], [-15.824, 3.029, 7.741], [-3.304, 0.719, 8.247], [-9.912, 0.719, 8.247], [-16.52, 0.719, 8.247], [-4.988, 3.056, 8.676], [-11.595, 3.056, 8.676], [-18.203, 3.056, 8.676], [-1.038, 3.922, 9.295], [-7.646, 3.922, 9.295], [-14.253, 3.922, 9.295], [-5.649, 0.64, 9.315], [-12.257, 0.64, 9.315], [-18.864, 0.64, 9.315], [-1.652, 1.622, 9.936], [-8.26, 1.622, 9.936], [-14.868, 1.622, 9.936], [-3.32, 3.947, 10.326], [-9.923, 3.936, 10.344], [-16.537, 3.952, 10.334], [-3.916, 1.583, 10.919], [-10.531, 1.572, 10.93], [-17.136, 1.584, 10.929], [-5.935, 2.983, 10.961], [-12.56, 2.989, 10.926], [-19.156, 2.994, 10.924], [-19.803, 0.713, 11.553], [-6.603, 0.708, 11.557], [-13.204, 0.71, 11.548], [-1.661, 3.066, 11.987], [-8.283, 3.039, 12.005], [-14.904, 3.055, 11.992], [-4.4, 3.901, 12.742], [-11.01, 3.867, 12.696], [-17.623, 3.905, 12.728], [-2.343, 0.712, 12.531], [-8.959, 0.692, 12.561], [-15.557, 0.704, 12.552], [-4.976, 1.609, 13.332], [-11.587, 1.594, 13.262], [-18.194, 1.624, 13.258], [-0.07, 4.035, 13.523], [-6.676, 4.012, 13.543], [-13.276, 4.006, 13.528], [-0.583, 1.659, 14.156], [-7.202, 1.634, 14.157], [-13.822, 1.641, 14.139], [-2.642, 2.978, 14.247], [-9.256, 2.927, 14.284], [-15.88, 2.984, 14.259], [-3.235, 0.661, 14.714], [-9.985, 0.587, 14.721], [-16.572, 0.699, 14.718], [-2.544, 3.86, 17.049], [-0.038, 6.084, 16.941], [-7.562, 4.026, 16.399], [-5.099, 6.458, 16.498], [-12.334, 4.098, 16.189], [-9.988, 6.512, 17.224], [-17.405, 3.704, 16.784], [-14.744, 6.361, 16.982], [-2.557, 6.199, 19.502], [-0.061, 3.836, 19.55], [-7.42, 6.355, 19.438], [-5.05, 4.045, 19.372], [-12.464, 6.246, 19.557], [-9.91, 4.086, 19.574], [-17.349, 6.115, 19.446], [-14.885, 3.934, 19.296], [-2.525, 3.935, 22.126], [-0.047, 6.271, 22.126], [-7.481, 3.935, 22.126], [-5.003, 6.271, 22.126], [-12.437, 3.935, 22.126], [-9.959, 6.271, 22.126], [-17.393, 3.935, 22.126], [-14.915, 6.271, 22.126], [-2.525, 6.271, 24.603], [-0.047, 3.935, 24.603], [-7.481, 6.271, 24.603], [-5.003, 3.935, 24.603], [-12.437, 6.271, 24.603], [-9.959, 3.935, 24.603], [-17.393, 6.271, 24.603], [-14.915, 3.935, 24.603]]}, "work_of_adhesion_is_capped": "The calculated work to part is larger than the metal's own work of cohesion, so the work of adhesion is the latter. The work to part is the interface's, and a margin of under about 0.1 J/m² doesn't settle which would break first.", "run_times": ["search of a film's placings with PET-MAD (104 atoms): 52 s on 16 vCPUs (AMD EPYC).", "r²SCAN+rVV10 relaxation of a slab, 5 runs (32 to 104 atoms): 65 to 351 s each on 16 vCPUs (AMD EPYC, Intel Xeon)."]}